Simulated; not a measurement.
{"series": "elimination from an adsorbed fragment, as the reaction changes (crystal: GaP; face: (110); cover of the other sites: none; site: two bonded surface atoms)", "what_changes": "the reaction", "about": "These values are gathered from the members' own records, and the series may have further members that aren't given here. A pair of members is compared in the methods that have both. The methods disagree on it if two put it in opposite orders, each by more than any stated margin, and it's otherwise too close to tell if one is within that margin. Signs are counted likewise. A percentage is null where the mean size is within the margin. Agreement between methods doesn't show that they're right.", "quantities": [{"quantity": "the reaction energy, in eV", "methods_and_checks": ["Plane-wave PAW DFT on slabs in VASP 6.6.1, with no zero-point terms. A learned potential proposed the structures, r²SCAN+rVV10 converged them, and any other method is a single point on those. This sort of step hasn't been checked against measurements. Where 17 of our saddles' energies from the gas were set against experiments, mostly for small molecules on silicon and metals, r²SCAN+rVV10 was off by 0.38 eV on average (70% of their mean size), and too low in 16. On the same structures the error was 0.30 eV (55%) in rev-vdW-DF2, 0.28 eV (51%) in RPBE. These checks, and any counts of repeated searches, are from calculations in our DFT code, another code. On our DFT code's structures for 81 cases, VASP's barriers and energies differed from that code's by a mean 0.016 eV in r²SCAN+rVV10 (1.4% of their mean size), by 0.009 eV or less in HSE06-D3(BJ) and RPBE (under 1%), and by 0.031 eV in rev-vdW-DF2 (3%). In the 38 quickest of 64 cases that were repeated whole, r²SCAN+rVV10's values differed by a median 0.013 eV (1%). But three of those searches ended with another path or site, and had values up to fourfold, or 1.5 eV, apart. RPBE has no dispersion term, so can put a state that dispersion binds, as it does a large adsorbed molecule, far too high. The methods' agreement is therefore also counted without it."], "members": [{"member": "AsH₂* + H* → AsH* + H₂(g), at two bonded surface atoms (Ga–AsH₂ and P–H)", "note": "Its own record lists a doubt.", "r²SCAN+rVV10": 0.77, "HSE06-D3(BJ)": 0.84, "rev-vdW-DF2": 0.58, "RPBE": 0.51}, {"member": "PH₂* + H* → PH* + H₂(g), at two bonded surface atoms (Ga–PH₂ and P–H)", "note": "Its own record lists a doubt. In its lowest product a fragment is also bonded to a further atom of the surface, and other members may have missed such a form.", "r²SCAN+rVV10": 1.08, "HSE06-D3(BJ)": 1.16, "rev-vdW-DF2": 0.86, "RPBE": 0.79}], "agreement": {"margin": 0.03, "all methods but RPBE": {"on_each_member's_sign": {"agree": 2, "disagree": 0}, "on_each_pair's_order": {"agree": 1, "disagree": 0}}, "all methods": {"on_each_member's_sign": {"agree": 2, "disagree": 0}, "on_each_pair's_order": {"agree": 1, "disagree": 0}}, "HSE06-D3(BJ) against r²SCAN+rVV10": {"on_each_member's_sign": {"agree": 2, "disagree": 0}, "on_each_pair's_order": {"agree": 1, "disagree": 0}, "mean_difference": 0.075, "mean_absolute_difference_as_percent_of_the_mean_size": 8.1, "mean_absolute_difference_in_changes_between_members_as_percent_of_their_mean_size": 3.2}, "rev-vdW-DF2 against r²SCAN+rVV10": {"on_each_member's_sign": {"agree": 2, "disagree": 0}, "on_each_pair's_order": {"agree": 1, "disagree": 0}, "mean_difference": -0.205, "mean_absolute_difference_as_percent_of_the_mean_size": 22.2, "mean_absolute_difference_in_changes_between_members_as_percent_of_their_mean_size": 9.7}, "RPBE against r²SCAN+rVV10": {"on_each_member's_sign": {"agree": 2, "disagree": 0}, "on_each_pair's_order": {"agree": 1, "disagree": 0}, "mean_difference": -0.275, "mean_absolute_difference_as_percent_of_the_mean_size": 29.7, "mean_absolute_difference_in_changes_between_members_as_percent_of_their_mean_size": 9.7}}}]}